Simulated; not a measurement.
{"formula": "Tl2VCl5F", "space_group": "I4mm", "property": "refractive index and optical absorption", "method": {"name": "r²SCAN+U+rVV10 by independent particles, moved to HSE06's gap, without excitons, local fields, phonons or spin–orbit coupling", "program": "dft", "known_error": "We have no test on magnets, and in our tests on 54 other crystals with direct gaps over 1.2 eV, it missed the refractive index measured below the gap by 3% on average."}, "notes": ["In a magnet one shift for all transitions is crude, and those within an ion's own shell, which colour many such crystals, are missing. If p, d or f levels of Tl form a band edge, spin–orbit coupling mixes them, which can brighten a weak or forbidden transition, though not one that parity forbids, and can shrink the spread between polarisations.", "HSE06 can hold up moments and open a false gap in a compound that is really a metal, as many with one d electron or a mixed valence are.", "The onsets share the error of HSE06's gap. In our tests on 44 magnetic insulators of 3d metals, HSE06 missed the measured gap, mostly an edge of absorption, by 0.7 eV on average, and was usually too wide.", "The remaining notes are on the crystal's structure and ground state.", "In our tests on five chlorides and bromides, the gap in r²SCAN with a U was up to 1.5 eV too narrow. We have tested no fluoride, whose gap may be several eV too narrow.", "r²SCAN+U+rVV10 can choose the wrong magnetic order, or give one to a crystal that really has none.", "A U can give moments to a compound with one d electron that really has none, as it does the metal SrVO₃, and VO₂, whose ions really pair."], "caution": "Some of these results are doubtful; see the notes after them.", "structure": {"cell": {"a": 6.993, "c": 8.933}, "sites": [["Tl", "4b", 0, 0.5, 0], ["V", "2a", 0, 0, 0.2469], ["Cl", "2a", 0, 0, 0.5001], ["Cl", "8c", 0.2373, 0.2373, 0.2491], ["F", "2a", 0, 0, 0.0491]], "relaxed_in": "r²SCAN+U+rVV10 (U = 1 eV on V)", "starting_structure": "a calculated one from the Alexandria database"}, "values": {"refractive_index_at_long_wavelengths": 2.1, "electronic_permittivity": 4.4, "refractive_index_at_589_nm": 2.24, "refractive_index_at_589_nm_by_polarisation": {"across c": 2.21, "along c": 2.31}, "birefringence_at_long_wavelengths": 0.053, "birefringence_at_589_nm": 0.1, "abbe_number": null, "onset_of_direct_absorption_at_1_per_μm_eV": 2.39, "onset_above_band_gap_eV": 0.41, "onset_of_direct_absorption_at_10_per_μm_eV": 2.82, "direct_absorption_at_589_nm_per_μm": 0, "efficiency_of_an_ideal_solar_cell_0.5_μm_thick_by_direct_absorption_percent": 12.4}, "ground_state": {"method": "r²SCAN+U+rVV10", "program": "dft", "energy_above_hull_meV_per_atom": 18, "magnetic_order": "antiferromagnetic", "kind_of_order_is_decided_in_this_method": false}, "notes_on_the_results": {"notes": ["Every transition is moved up by 1.02 eV, which makes the least direct gap 2.18 eV, as in HSE06. The band gap in HSE06 is 1.99 eV, and without phonons nothing is absorbed between the two.", "The transition across r²SCAN+U+rVV10's least direct gap is forbidden or nearly so: its Kane energy 2|p|²/m is under 0.01 eV. The first transition at that point whose mean Kane energy is 1 eV or more lies 2.95 eV higher.", "Some polarisation reaches 1 per μm at 2.30 eV, and at 2.45 eV all of them do, a spread of 0.15 eV. By axis, it is first reached at 2.43 eV across c and 2.30 eV along c.", "Up to 9 eV, the mean ε₂, smoothed by 0.1 eV, has peaks of 1.8 at 3.6 eV, 2.7 at 5.2 eV and 7.1 at 7.0 eV.", "The mean index rises by 0.1543 from 656 to 486 nm, for an Abbe number of 8.1, which doesn't count, since the crystal absorbs at or near those wavelengths.", "Sunlight (AM1.5G) offers 14.9 mA/cm² above the band gap of 1.99 eV, of which a film 500 nm thick on a mirror, with no reflection at its front, absorbs 8.1 by direct transitions. With only the radiative loss of a perfect absorber with that gap, a film's efficiency would be 12.4%.", "The order of its spins splits polarisations that the given structure makes alike, so the spread of the onsets is unsure, and the birefringence may owe something to that order.", "The remaining notes are on the crystal's structure and ground state.", "The magnetic order is undecided, since the lowest states are too close to rank with confidence.", "The gap depends on the order: in r²SCAN+U+rVV10 and on the same k-points, another state, with a net moment of 1.0 μB per formula unit, has a gap that is 0.24 eV narrower."]}, "run_times": {"this_property": ["HSE06 single point (18 atoms, 32 k-points, spin-polarised): 41 s on 16 vCPUs (Intel Xeon).", "r²SCAN+U+rVV10 single point with independent-particle optics (18 atoms, 96 k-points, 24-point k-mesh for the optics, 172 bands, k·p interpolation between the k-points, spin-polarised): 50 s on 16 vCPUs (Intel Xeon).", "r²SCAN+U+rVV10 single point with independent-particle optics (18 atoms, 96 k-points, 1 k-point for the optics, 37 empty bands, spin-polarised): 63 s on 16 vCPUs (AMD EPYC).", "Together these used 41 vCPU-minutes."]}}